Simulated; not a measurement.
{"formula": "Li7Pb2", "space_group": "P-3m1", "property": "relaxed structure and formation energy", "method": {"name": "r²SCAN", "program": "our DFT code", "known_error": "On alloys and other crystals with few anions or none in our tests, it missed measured formation enthalpies by 0.05 eV per atom and volumes by 1.5% on average. Its competing phases and elements may have used one too. Put on one zero, their energies agreed within 0.13 meV per atom in nine of ten, but about one magnetic run in fifty ended in another state."}, "notes": ["The values with spin–orbit coupling rest on a further run, with no atom moved. All the others leave it out. In our tests on six compounds, our DFT code and VASP differed by 0.01 eV per atom on average in the coupling's effect on the formation energy.", "The hull is built from a list of measured and predicted phases of these elements, in the same method. Most of those were relaxed by a learned potential and then loosely by DFT, which in a few left the potential's cell as it was.", "Without spin–orbit coupling, which lowers free atoms of Tl, Pb, Bi and Po, the cohesive energy is too high.", "The states at the Fermi level are averaged over about 0.1 eV.", "A label such as Li1 counts that element's sites, in the structure's order.", "The formation energy is relative to bcc Li and fcc Pb."], "structure": {"cell": {"a": 4.727, "c": 8.584}, "sites": [["Li", "1a", 0, 0, 0], ["Li", "2c", 0, 0, 0.3203], ["Li", "2d", "1/3", "2/3", 0.1032], ["Li", "2d", "1/3", "2/3", 0.4235], ["Pb", "2d", "1/3", "2/3", 0.7627]], "relaxed_in": "r²SCAN", "before_relaxation": {"source": "a measured one from the Crystallography Open Database", "space_group": "P-3m1", "cell": {"a": 4.751, "c": 8.589}, "sites": [["Li", "1a", 0, 0, 0], ["Li", "2c", 0, 0, 0.333], ["Li", "2d", "1/3", "2/3", 0.083], ["Li", "2d", "1/3", "2/3", 0.417], ["Pb", "2d", "1/3", "2/3", 0.75]]}}, "values": {"formation_energy_eV_per_atom": -0.381, "energy_above_hull_meV_per_atom": 0, "cohesive_energy_eV_per_atom": 2.23, "band_gap_eV": 0.0, "states_at_fermi_level_per_eV_per_atom": 0.22, "unenhanced_sommerfeld_coefficient_mJ_per_K2_per_mol_of_atoms": 0.51, "density_g_per_cm3": 4.63, "volume_Å3_per_atom": 18.46, "magnetic_order": "none", "formation_energy_with_spin_orbit_eV_per_atom": -0.398, "band_gap_with_spin_orbit_eV": 0.0, "states_at_fermi_level_with_spin_orbit_per_eV_per_atom": 0.2, "dimensions_of_bonding": 3, "is_polar": false, "nearest_neighbours_Å": {"Li–Li": 2.75, "Li–Pb": 2.82}, "neighbours": {"Li1": "8 Li (2 at 2.75 and 6 at 2.87 Å) [cube]", "Li2": "8 Li at 2.75 to 3.30 Å and 3 Pb at 2.82 Å", "Li3": "10 Li (4 at 2.75 to 2.87 and 6 at 3.25 to 3.30 Å) and 4 Pb (1 at 2.92 and 3 at 2.96 Å)", "Li4": "7 Li (1 at 2.75, 3 at 2.87 and 3 at 3.03 Å) and 4 Pb (1 at 2.91 and 3 at 3.16 Å)", "Pb": "11 Li at 2.82 to 3.16 Å [3 more Li at 3.41 Å]"}, "lowest_mixture_of_other_formulas": [{"formula": "Li15Pb4", "space_group": "I-43d", "share_of_atoms": 0.704, "formation_energy_eV_per_atom": -0.369, "structure_is_by_analogy": true}, {"formula": "Li3Pb", "space_group": "I4/mmm", "share_of_atoms": 0.296, "formation_energy_eV_per_atom": -0.387, "structure_is_from": "the Materials Project"}], "energy_above_that_mixture_meV_per_atom": -7}, "measured": ["Measured at an unlisted temperature: a = 4.751 Å and c = 8.589 Å (Zalkin and Ramsey, Journal of Physical Chemistry 60, 234, 1956; COD 1523129). The relaxed volume is 1.1% smaller. In the measured cell, the relaxed fractional coordinates put every atom within 0.18 Å of its measured place.", "The measured melting point is 999 K (quoted by Geng et al., Journal of The Electrochemical Society, 2019).", "Measured on Li7Pb2 (hexagonal, P321): density 4.59 g/cm³ (X-ray density, X-ray diffraction).", "Measured on Li7Pb2 (hexagonal, P321): density 4.53 g/cm³ (helium displacement densitometer).", "Measured: volume 18.66 Å³/atom (diffraction)."], "notes_on_the_results": {"notes": ["DFT reaches this structure both by itself and after a learned potential has taken the relaxation's first steps. No distortion of lower symmetry was looked for, except any that an order of spins or orbitals brings, so the crystal may be unstable against one.", "Learned potentials relaxed some other structures of this formula and put them higher, and DFT didn't calculate them, so one may still be lower. The nearest are in space groups Cmmm and Pbam, and are estimated to lie about 15 and 40 meV per atom higher.", "The relaxed crystal is itself among the listed phases, one from the Materials Project, and the Materials Project or the COD lists a sample in its space group.", "No moments survive from a start with parallel spins."]}, "run_times": {"relaxation_and_ground_state": ["Our DFT code, r²SCAN single point, 5 runs (9 atoms): from 5 s (75 k-points, spin-polarised) to 11 s (648 k-points) on 4 vCPUs (AMD EPYC), summing to 35 s.", "Our DFT code, r²SCAN relaxation (9 atoms, 288 k-points, 4 steps): 5 s on 16 vCPUs (AMD EPYC).", "Our DFT code, r²SCAN relaxation (9 atoms, 144 k-points, 4 steps): 8 s on 4 vCPUs (AMD EPYC).", "Our DFT code, r²SCAN single point with band energies (9 atoms, 375 k-points, bands at 161 k-points): 7 s on 16 vCPUs (AMD EPYC).", "Our DFT code, r²SCAN single point with density of states (9 atoms, 144 k-points, 1,152-point k-mesh for the density of states): 10 s on 4 vCPUs (AMD EPYC).", "Our DFT code, r²SCAN+SOC single point with density of states (9 atoms, 144 k-points, 1,152-point k-mesh for the density of states): 8 s on 16 vCPUs (AMD EPYC).", "Together these used 8.9 vCPU-minutes."]}}